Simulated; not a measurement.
{"formula": "MgTiO3", "space_group": "R-3", "property": "the elastic constants, and the bulk, shear and Young's moduli, in a hybrid", "method": {"name": "small strains in a hybrid, starting from the crystal as relaxed in B3LYP", "program": "dft", "run_in": "B3LYP", "as_run": ["The DFT code strained the relaxed crystal in B3LYP. Its stresses are corrected for a coarse k-mesh by runs of r²SCAN."], "in_general": "The crystal is strained slightly along each independent direction, in the hybrid that relaxed it and its own magnetic order. Each cell's atoms are relaxed on a coarse k-mesh, and r²SCAN's change of stress on a fine one corrects for that, except in a magnetic or correlated insulator, or where a strain nearly closes r²SCAN's gap. The moduli are Hill's means at 0 K. The DFT code relaxes the crystal and each strained cell's atoms, and gives the stresses. Our own scripts combine them and fit the constants."}, "notes": ["The DFT code strained the relaxed crystal in B3LYP. Its stresses are corrected for a coarse k-mesh by runs of r²SCAN."], "structure": {"cell": {"a": 5.074, "c": 13.994}, "sites": [["Mg", "6c", 0, 0, 0.1452], ["Ti", "6c", 0, 0, 0.3562], ["O", "18f", 0.0162, 0.3714, 0.9203]], "relaxed_in": "B3LYP", "starting_structure": "a measured one from the Crystallography Open Database"}, "values": {"bulk_modulus_in_GPa": 171, "shear_modulus_in_GPa": 91, "Young's_modulus_in_GPa": 232}, "notes_on_the_results": {"notes": ["Elastic constants in GPa (atoms relaxed under strains of about 1%, x along a and y in the plane of a and b): C₁₁ = 338, C₁₂ = 138, C₁₃ = 82.2, C₃₃ = 278, C₄₄ = 77.3, C₁₄ = 18.6, C₁₅ = 2.5.", "A polycrystal, by Hill's mean: bulk modulus 171 GPa, shear modulus 91.1 GPa, Young's modulus 232 GPa, Poisson's ratio 0.27.", "Held at the hybrid's lattice and not its own, and with its atoms relaxed, r²SCAN gives a bulk modulus of 167 GPa and a shear modulus of 91.4 GPa."]}, "run_times": {"this_calculation": ["r²SCAN relaxation in a fixed cell for the elastic constants, 5 runs (10 atoms, 6×6×6 k-mesh): from 13 s (5 steps) to 28 s (6 steps) on 16 vCPUs (AMD EPYC), summing to 89 s.", "B3LYP relaxation in a fixed cell for the elastic constants, 4 runs (10 atoms, 3×3×3 k-mesh): from 25 s (3 steps) to 63 s (5 steps) on 16 vCPUs (AMD EPYC), summing to 2.5 min.", "r²SCAN single point for the elastic constants, 8 runs (10 atoms): from 5 s (3×3×3 k-mesh) to 22 s (6×6×6 k-mesh) on 4 vCPUs (AMD EPYC), summing to 1.7 min.", "Together these used 71 vCPU-minutes."]}}